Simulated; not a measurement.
{"material": "amorphous SiO₂/largely crystalline HfO₂ with an oxide layer of 75% Al and 25% Ce", "family": "dipole layers between amorphous silica and largely crystalline hafnia", "design": {"dopant": "Al", "codopant": "Ce", "share": 25}, "added_cations_1e14_per_cm2": {"Al": 5.44, "Ce": 1.81}, "method": "Learned potentials made this structure. NEP89 quenched the two films, and PET-MAD relaxed them, and then, with every mass set to 25 u, melted the middle of the stack at 5000 K, held it at 3200 K for 4.5 ps, cooled it to 1400 K in 9 ps and then to 100 K, and relaxed it. r²SCAN at 500 eV (PAW, Γ point, dipole correction) then relaxed it for up to 12 steps, towards 0.12 eV/Å. Atoms tagged 0 stayed where the potentials put them, and those tagged 2 moved as one body. The undoped stacks' and crystalline oxides' values were calculated beforehand in the DFT code, with the same PAW files. A threshold shift is the vacuum step of a blank, which is the same stack with a layer of HfO₂, less this stack's.", "check_against_measurements": "This method missed its check: for six elements, differences between mean shifts were 0.32 V off, where 0.25 was allowed and predicting no change gives 0.44. That supports a large change's direction, and not its size. The other quantities are unchecked. Measured with Al alone, in other stacks: +40 mV for each 10¹⁴/cm² (Suarez-Segovia et al., IEEE Electron Device Letters), and +0.12 V for 0.56 nm of its oxide (Zheng et al., IEEE Transactions on Electron Devices, 2022). No measured shift was compared for Ce.", "limits": "There is no silicon channel, gate metal or fixed charge, and the layer was put at the interface by hand. The potentials have no explicit long-range electrostatics. PET-MAD's energies favour large dipoles more than r²SCAN's do, so it probably exaggerates differences between layers. The slab's free faces can set its gap. The melt's height is fixed by an assumed volume for each oxide, which the added thickness mostly repeats.", "note": "This is one small glass. Its step scatters from glass to glass by 0.6 to 1.2 V, depending on the layer, so only the mean of many is a prediction. A state's shares are as the DFT code divides it among the atoms, and another division would give other shares.", "zero_of_the_shifts": "The blank only adds HfO₂ to HfO₂, which should shift nothing, yet its vacuum step lies 0.26 ± 0.05 V from that of the stack with no layer, for an unknown cause. So the zero of these shifts is unsure by about that much, and those from the blank were mostly more negative than the measured ones. This layer's mean shift is negative from the blank and positive from the stack with no layer, so the calculation doesn't show which way it moves a threshold.", "threshold_shift_of_all_cells_V": {"mean": -0.021, "standard_error": 0.073, "cells": 122, "mean_from_the_stack_with_no_layer": 0.248}, "r2SCAN": {"vacuum_step_hafnia_less_silica_eV": -2.381, "slab_gap_eV": 1.794, "highest_filled_state_shares": {"O": 0.92, "Si": 0.02, "Hf": 0.0, "Al": 0.01, "Ce": 0.05}, "lowest_empty_state_shares": {"O": 0.04, "Si": 0.0, "Hf": 0.0, "Al": 0.0, "Ce": 0.95}, "threshold_shift_V": 0.691, "largest_force_left_eV_per_angstrom": 0.062, "dopants": {"Al": {"effective_coordination_number": 3.94, "oxygen_bond_angstrom": 1.768, "share_of_its_oxygens_on_Si": 0.48, "share_of_its_oxygens_on_Hf": 0.57}, "Ce": {"effective_coordination_number": 4.92, "oxygen_bond_angstrom": 2.193, "share_of_its_oxygens_on_Si": 0.33, "share_of_its_oxygens_on_Hf": 0.67}}, "Si_O_Si_bridges": 40, "oxygens_on_one_Si": 16, "O_O_bonds": 0}, "structure_from_the_learned_potentials": {"cell_angstrom": [10.5, 10.5, 29.0], "elements": "O O O O O O O O O Si O O Si Si O Si Si Si O O O O O O O Si O O O O O Si O O O O O O O O O O Si Si Si O Si O O O Si O O O Si Si O O Si Si Si O Si O Si Si O O Si O Si Si O Hf O O O O O O O Hf Hf O O O Hf Hf O Hf O O O Hf Hf O Hf O O O Hf O O O O O O Hf O O O O Hf O O Hf O Hf Hf O O O O Hf O Hf O O O O O Hf O Hf Hf O Hf Hf O Hf O Hf O O O Al O O O O Ce O Al Al O Ce O O O O Al Al Al O O", "tags": "100100010010101110101101110110001101111000110010000000101110111110110000222121121221112121122211111112121211212221111122122112111222221221222122111111111111111111111", "positions_angstrom": [[2.469, 2.138, 10.584], [7.977, 2.748, 7.075], [0.426, 9.484, 7.657], [2.968, 6.81, 12.015], [2.584, 2.646, 5.947], [4.185, 0.449, 6.409], [9.515, 9.741, 5.47], [1.605, 5.732, 10.053], [2.039, 4.202, 7.974], [7.746, 1.691, 8.27], [0.701, 9.251, 12.269], [6.371, 1.012, 7.814], [2.055, 0.845, 9.692], [0.568, 9.525, 6.031], [6.175, 1.362, 17.594], [5.24, 4.829, 9.832], [1.864, 5.667, 11.639], [9.56, 9.828, 8.445], [5.26, 0.547, 10.256], [1.297, 8.131, 5.533], [8.687, 5.854, 10.412], [2.967, 10.009, 9.848], [8.597, 4.931, 5.833], [7.885, 0.956, 14.741], [7.384, 2.139, 9.782], [3.275, 0.994, 14.455], [0.085, 3.268, 6.445], [8.223, 6.619, 12.786], [5.341, 5.869, 11.08], [8.351, 9.051, 7.69], [9.152, 0.88, 8.275], [5.559, 10.349, 7.067], [3.294, 1.653, 12.97], [0.336, 5.829, 12.22], [2.138, 6.81, 7.709], [0.583, 0.568, 10.345], [9.496, 9.269, 9.991], [6.301, 1.896, 12.133], [0.86, 2.552, 12.9], [9.245, 4.48, 8.417], [2.243, 1.184, 8.1], [7.773, 6.522, 7.785], [9.17, 5.632, 11.964], [4.566, 7.141, 11.767], [9.147, 3.828, 6.909], [1.614, 5.299, 5.651], [2.273, 2.634, 12.119], [8.038, 7.598, 5.448], [1.598, 0.23, 5.698], [6.657, 4.666, 9.044], [1.607, 3.85, 6.455], [4.051, 5.562, 8.967], [10.165, 6.702, 6.813], [6.602, 9.758, 5.927], [5.952, 1.966, 10.567], [1.216, 6.734, 6.374], [1.682, 9.03, 19.909], [1.773, 5.965, 19.854], [4.557, 9.671, 9.784], [2.69, 1.112, 6.53], [5.995, 2.688, 18.554], [9.703, 9.524, 14.611], [10.19, 10.03, 11.278], [4.761, 8.419, 10.781], [8.439, 10.126, 13.815], [8.066, 5.465, 8.965], [4.996, 3.271, 10.261], [8.975, 0.079, 12.3], [8.619, 6.443, 6.412], [5.19, 9.317, 8.298], [2.451, 5.576, 8.722], [8.099, 9.102, 6.078], [5.65, 4.048, 21.735], [4.18, 7.548, 23.122], [2.884, 2.301, 23.497], [4.646, 8.01, 15.802], [5.327, 9.298, 23.548], [9.425, 4.136, 17.683], [7.135, 9.181, 13.845], [8.18, 4.049, 21.545], [7.162, 9.594, 19.649], [6.766, 5.798, 22.026], [1.516, 2.301, 22.022], [1.956, 2.28, 19.936], [1.911, 3.64, 17.682], [6.733, 4.004, 17.925], [1.517, 9.3, 22.02], [8.735, 5.51, 16.252], [0.078, 2.298, 23.549], [2.51, 0.34, 19.359], [6.964, 5.744, 19.988], [2.885, 9.303, 23.495], [2.884, 5.804, 23.496], [4.18, 0.548, 23.125], [8.341, 4.198, 19.422], [2.022, 10.412, 14.751], [2.967, 4.077, 19.391], [4.2, 5.678, 19.101], [1.697, 4.798, 15.089], [4.162, 4.738, 16.382], [5.563, 9.866, 18.352], [2.93, 7.55, 21.538], [4.21, 9.565, 19.818], [5.325, 5.797, 23.548], [5.318, 7.391, 13.182], [8.134, 5.801, 23.501], [6.92, 2.468, 19.882], [10.473, 3.757, 14.234], [0.4, 4.051, 21.736], [8.788, 0.876, 17.581], [0.401, 7.55, 21.735], [0.078, 9.3, 23.548], [9.431, 7.549, 23.128], [0.296, 2.504, 15.767], [9.543, 2.412, 19.577], [0.452, 7.268, 18.899], [6.557, 9.664, 16.499], [3.005, 9.001, 16.147], [4.179, 4.047, 23.126], [8.18, 0.55, 21.543], [6.117, 4.672, 13.344], [8.136, 2.302, 23.502], [8.182, 7.548, 21.543], [0.164, 2.485, 17.712], [9.467, 6.089, 19.575], [6.767, 2.3, 22.028], [0.642, 0.559, 18.521], [4.438, 2.777, 18.946], [9.55, 8.749, 19.182], [2.93, 0.55, 21.539], [5.652, 0.55, 21.735], [9.433, 0.548, 23.126], [0.401, 0.55, 21.731], [1.515, 5.801, 22.022], [3.56, 7.576, 19.52], [5.327, 2.299, 23.552], [6.768, 9.299, 22.025], [9.195, 0.358, 19.432], [5.654, 7.549, 21.734], [9.43, 4.049, 23.129], [8.136, 9.302, 23.5], [7.827, 7.497, 19.386], [2.927, 4.05, 21.541], [0.077, 5.8, 23.55], [3.528, 10.399, 17.572], [7.488, 0.68, 16.454], [2.506, 7.792, 17.775], [1.593, 7.94, 14.978], [3.282, 2.205, 15.493], [5.504, 7.839, 18.555], [5.506, 6.039, 17.08], [7.777, 6.712, 17.596], [5.762, 9.143, 14.908], [0.954, 6.383, 15.49], [6.974, 6.155, 15.333], [7.173, 3.05, 13.606], [8.554, 3.746, 15.182], [9.979, 5.807, 14.741], [9.016, 4.095, 12.578], [0.118, 6.592, 17.052], [6.697, 6.342, 13.574], [2.752, 3.748, 16.061], [0.803, 9.278, 14.004], [4.459, 10.38, 14.752], [2.56, 4.254, 12.076]]}, "structure_after_r2SCAN": {"cell_angstrom": [10.5, 10.5, 29.0], "elements": "O O O O O O O O O Si O O Si Si O Si Si Si O O O O O O O Si O O O O O Si O O O O O O O O O O Si Si Si O Si O O O Si O O O Si Si O O Si Si Si O Si O Si Si O O Si O Si Si O Hf O O O O O O O Hf Hf O O O Hf Hf O Hf O O O Hf Hf O Hf O O O Hf O O O O O O Hf O O O O Hf O O Hf O Hf Hf O O O O Hf O Hf O O O O O Hf O Hf Hf O Hf Hf O Hf O Hf O O O Al O O O O Ce O Al Al O Ce O O O O Al Al Al O O", "tags": "100100010010101110101101110110001101111000110010000000101110111110110000222121121221112121122211111112121211212221111122122112111222221221222122111111111111111111111", "positions_angstrom": [[2.502, 2.277, 10.52], [7.977, 2.748, 7.075], [0.426, 9.484, 7.657], [3.059, 6.96, 11.958], [2.584, 2.646, 5.947], [4.185, 0.449, 6.409], [9.515, 9.741, 5.47], [1.605, 5.788, 10.037], [2.039, 4.202, 7.974], [7.746, 1.691, 8.27], [0.841, 9.45, 12.241], [6.371, 1.012, 7.814], [2.11, 0.937, 9.688], [0.568, 9.525, 6.031], [6.499, 1.856, 17.437], [5.245, 4.846, 9.831], [1.956, 5.836, 11.596], [9.56, 9.828, 8.445], [5.339, 0.582, 10.282], [1.297, 8.131, 5.533], [8.731, 5.965, 10.355], [3.029, 10.115, 9.91], [8.597, 4.931, 5.833], [8.152, 1.254, 14.641], [7.408, 2.175, 9.779], [3.469, 1.352, 14.38], [0.085, 3.268, 6.445], [8.352, 6.8, 12.718], [5.389, 5.903, 11.054], [8.351, 9.051, 7.69], [9.152, 0.88, 8.275], [5.559, 10.349, 7.067], [3.45, 1.893, 12.863], [0.451, 6.086, 12.184], [2.138, 6.81, 7.709], [0.623, 0.701, 10.289], [9.576, 9.323, 10.011], [6.385, 1.985, 12.167], [0.982, 2.723, 12.869], [9.245, 4.48, 8.417], [2.243, 1.184, 8.1], [7.773, 6.522, 7.785], [9.306, 5.843, 11.875], [4.669, 7.214, 11.722], [9.147, 3.828, 6.909], [1.614, 5.299, 5.651], [2.365, 2.811, 12.039], [8.038, 7.598, 5.448], [1.598, 0.23, 5.698], [6.657, 4.666, 9.044], [1.607, 3.85, 6.455], [4.051, 5.562, 8.967], [10.165, 6.702, 6.813], [6.602, 9.758, 5.927], [6.0, 2.008, 10.607], [1.216, 6.734, 6.374], [2.038, 9.524, 19.772], [2.113, 6.451, 19.719], [4.605, 9.734, 9.784], [2.69, 1.112, 6.53], [6.334, 3.187, 18.392], [9.902, 9.8, 14.572], [10.295, 10.16, 11.234], [4.854, 8.474, 10.737], [8.638, 10.38, 13.757], [8.066, 5.465, 8.965], [5.022, 3.299, 10.308], [9.12, 0.293, 12.234], [8.619, 6.443, 6.412], [5.19, 9.317, 8.298], [2.451, 5.576, 8.722], [8.099, 9.102, 6.078], [6.013, 4.551, 21.59], [4.543, 8.052, 22.977], [3.247, 2.805, 23.352], [4.923, 8.399, 15.717], [5.69, 9.802, 23.402], [9.748, 4.58, 17.56], [7.311, 9.468, 13.782], [8.542, 4.553, 21.4], [7.508, 10.071, 19.535], [7.129, 6.302, 21.88], [1.878, 2.805, 21.877], [2.292, 2.789, 19.792], [2.216, 4.104, 17.551], [7.071, 4.502, 17.766], [1.88, 9.804, 21.875], [8.966, 5.867, 16.11], [0.441, 2.802, 23.404], [2.841, 0.835, 19.22], [7.308, 6.237, 19.844], [3.248, 9.806, 23.35], [3.246, 6.308, 23.351], [4.543, 1.052, 22.98], [8.689, 4.687, 19.29], [2.214, 10.781, 14.7], [3.302, 4.579, 19.225], [4.547, 6.178, 19.016], [1.97, 5.175, 14.936], [4.414, 5.155, 16.362], [5.883, 10.358, 18.272], [3.293, 8.054, 21.392], [4.547, 10.07, 19.726], [5.688, 6.301, 23.402], [5.439, 7.484, 13.104], [8.497, 6.304, 23.356], [7.24, 2.968, 19.731], [10.718, 4.093, 14.138], [0.763, 4.554, 21.59], [9.096, 1.323, 17.479], [0.764, 8.054, 21.589], [0.441, 9.803, 23.402], [9.794, 8.053, 22.982], [0.589, 2.901, 15.689], [9.866, 2.879, 19.473], [0.792, 7.73, 18.728], [6.844, 10.105, 16.429], [3.272, 9.395, 16.034], [4.542, 4.551, 22.98], [8.543, 1.053, 21.398], [6.322, 4.816, 13.366], [8.499, 2.805, 23.357], [8.544, 8.052, 21.398], [0.492, 2.95, 17.62], [9.804, 6.558, 19.434], [7.13, 2.804, 21.882], [0.971, 1.031, 18.419], [4.777, 3.276, 18.788], [9.9, 9.214, 19.016], [3.292, 1.054, 21.394], [6.015, 1.054, 21.59], [9.795, 1.052, 22.981], [0.764, 1.053, 21.586], [1.878, 6.305, 21.876], [3.889, 8.079, 19.398], [5.689, 2.802, 23.407], [7.131, 9.803, 21.88], [9.533, 0.823, 19.313], [6.017, 8.052, 21.589], [9.793, 4.553, 22.984], [8.498, 9.806, 23.355], [8.18, 7.975, 19.222], [3.29, 4.554, 21.396], [0.44, 6.304, 23.405], [3.829, 10.818, 17.46], [7.805, 1.101, 16.363], [2.798, 8.224, 17.668], [1.871, 8.301, 14.89], [3.512, 2.598, 15.374], [5.806, 8.343, 18.431], [5.795, 6.499, 16.988], [8.089, 7.166, 17.45], [6.011, 9.572, 14.9], [1.215, 6.74, 15.361], [7.181, 6.474, 15.25], [7.485, 3.244, 13.407], [8.81, 4.084, 15.064], [10.229, 6.163, 14.644], [9.255, 4.299, 12.455], [0.428, 6.996, 16.928], [6.834, 6.509, 13.505], [3.04, 4.168, 15.925], [1.012, 9.607, 13.958], [4.658, 10.744, 14.704], [2.649, 4.428, 12.032]]}, "run_times": ["melt and quench of 2 cells with the learned potential PET-MAD, 64 runs (165 atoms): 2,062 to 5,563 s each on 4 vCPUs (AMD EPYC, Intel Xeon).", "r²SCAN relaxation, 128 runs (165 atoms): 349 to 7,947 s each on 16 vCPUs (AMD EPYC, Intel Xeon).", "HSE06 single point, 4 runs (165 atoms): 695 to 924 s each on 16 vCPUs (AMD EPYC)."]}